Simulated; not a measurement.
{"property": "core-level binding energies and their shifts (XPS)", "surface": "hydroxylated hexagonal La₂O₃(0001), with 10.0 OH per nm²", "species": "aniline (aniline), adsorbed whole. Its N is bonded to 1 La of the surface. It donates 2 hydrogen bonds. Within the slab 1 La–O bond opened.", "structure_from": "r²SCAN+rVV10 in our DFT code relaxed it, after a search with a learned potential. It's the lowest structure found in which the adsorbate stays whole, and its reactions, which may lead lower, weren't searched for. In that functional it lies at -1.11 eV from the clean slab and the free adsorbate.", "series": ["Core levels after adsorption of aniline on hydroxylated crystalline oxides, changing the oxide", "Core levels after adsorption of aniline on hexagonal La₂O₃(0001), changing how the surface is ended"], "slab": "The slab was cut from the bulk crystal, with 2 layers of five planes, of which the lowest is held. Water was split on it, at places that were sought with the learned potential PET-MAD and ranked in r²SCAN+rVV10. Its top layer is an oxyhydroxide, with one OH in twelve buried. Its back is bare and relaxed. Here its cell has 60 O, 36 La, 19 H, N and 6 C in all, on 1.20 nm², which makes 0.83 of the added species per nm². The ending has many forms. This is the lowest that a search found in this cell, and an adsorbate may bring about a lower one. The clean face is metastable, as a rearranged form of a slab of 108 atoms lies about 0.2 eV lower in r²SCAN+rVV10.", "definition": "A binding energy is the energy that takes one electron out of that atom's core shell, with the other electrons relaxed and the nuclei held, as in the main line of an X-ray photoelectron spectrum (XPS). It counts from the clean face's vacuum level, with the substrate's own lines held where they are on the clean face, as spectra are aligned in practice. A measured spectrum counts from the sample's Fermi level, and so lies several eV lower, so it's the distances between the lines here, the substrate's included, that compare with one. A shift is this line less the other, so that a positive one is a higher binding energy. Its initial-state part is the change in the depth of the shell's Kohn–Sham level without a hole, and its final-state part is the rest, which is negative where the hole is better screened. Satellites, multiplets and vibrations are left out.", "method": "Plane-wave PAW DFT in VASP 6.6.1, in r²SCAN, HSE06 and PBEsol, all on that one structure, with a cutoff of 450 eV, real-space projectors, Gaussian smearing of 0.05 eV, the Γ point, and the Coulomb kernel cut off across the vacuum. The PAW files are O, La, H, N_GW and C. Each energy is the difference of two self-consistent total energies, with and without the hole (ΔSCF). The hole is spherical and has no spin, and the rest of the core is frozen. The runs have no spin. The electron leaves the slab. Our own classical correction turns the thin slab, with a hole in every cell, into a thick solid with one hole. It treats the hole as a charge in a layered dielectric (after Komsa and Pasquarello, Phys. Rev. Lett. 110, 095505, 2013), whose permittivity is the slab's own answer to a field in r²SCAN. With a hole the bands' fillings are held, with few or no empty bands, so VASP's warnings of too few bands and of their order are expected. The energy is minimised until a step gains under 3 meV, or for at most 16 steps (twice, if those still gain over 30), in PBEsol from the ground state's orbitals, and then in each other functional from the last one's. That aims at the state which grows out of the ground state, though where the hole pulls an empty level down, electrons can drift into it. Charges are Bader's, from critic2, and count the hole's own. They're only a rough guide to a shift, since a hole makes its atom's basin swell, and the border between two atoms of one element moves easily. So a species' gain of Bader electrons overstates what the hole draws from the slab, most of all where its atom is bonded to the surface. A bond here is a distance within about 0.4 Å of the sum of two covalent radii.", "scale": "The calculation gives only differences, so each functional is made to match one measured line of each element, which no shift depends on: N 1s at 405.52 eV in NH3 gas (as given by Jana and Herbert, 2023); C 1s at 290.84 eV in CH4 gas (as given by Wang and Chong, 2025); O 1s at 539.9 eV in H2O gas (as given by Ozaki et al., 2016).", "known_errors": "Our lab check was on OH, water and small molecules on oxides, half of them on TiO₂. r²SCAN missed 14 measured shifts between two lines of one element in one sample by 0.30 eV on average, or 11% of their mean size (HSE06 by 0.31 eV and PBEsol by 0.29 eV), and by 1.1 at most, and had the right sign in 14 of the 14 of 0.2 eV or more. It missed 4 distances between lines of unlike elements by 0.34 eV on average, or 0.16% (HSE06 by 0.26 eV and PBEsol by 0.53 eV), and by 0.5 at most. That met our own marks. It had no case like this one, with such a species on this sort of substrate, so these values' errors may be larger. On the molecules by which we chose the PAW files, r²SCAN's shifts differed on average from those of all-electron PySCF, whose whole core relaxes, by 0.04 eV for N (1%; 8 molecules; 0.02 eV in the final-state part alone), 0.05 eV for C (1%; 10 molecules; 0.03 eV in the final-state part alone) and 0.03 eV for O (2%; 8 molecules; 0.05 eV in the final-state part alone). In tests on a few insulators and semiconductors, a line moved by 0.03 eV on average and 0.16 at most with the holes twice as far apart, at the same coverage (21 holes, in PBEsol); by 0.03 eV on average and 0.10 at most with a thicker slab (9 holes, in PBEsol); by 0.01 eV on average and 0.08 at most with a finer k-mesh (15 holes, in PBEsol); by 0.03 eV on average and 0.13 at most with a cutoff of 600 eV and exact projectors (9 holes, in r²SCAN). Between our thin slabs of one compound, the distance of the substrate's own lines from each other varies by up to about 0.4 eV (0.7 in SrTiO₃). No shift of a surface species from a free molecule was checked against measurements, and such a one also has the error of the face's vacuum level. The lines are for this coverage, and include the field of the species in the other cells. In three PBEsol tests outside metals, a quarter of the coverage moved a line by 0.14 to 0.37 eV, or 14 to 27% of the species' change to the vacuum level. A line also depends on its structure: bonds 0.02 Å shorter moved one molecule's Hf 4f by 0.22 eV.", "not_calculated": "La's line, which charge transfer splits in two.", "substrate": {"about": "Its own lines are of a hole on one atom near the clean slab's middle, which is only 6 Å under its outermost atoms, moved by their initial-state shifts to the mean of that element's atoms there.", "doubt": "The energy of the hole in O was slow to settle, so such a line, and the shifts from it, are less sure.", "binding_energy_eV": {"O 1s": {"r²SCAN": 532.08, "HSE06": 532.0, "PBEsol": 532.34}}, "standard_deviation_of_those_atoms'_levels_in_r²SCAN_eV": {"O": 0.11}, "electronic_permittivity_in_the_slab's_middle_in_r²SCAN": 4.2, "change_of_the_vacuum_level_from_the_clean_face's_in_r²SCAN_eV": 0.08}, "lines": [{"line": "N 1s", "atom": "N1", "which_is": "N in aniline, bonded to 2 H and C, and to La of the surface", "atoms_like_it_with_itself": 1, "bond_lengths_ang": {"H": [1.02, 1.03], "C": [1.38], "surface La": [2.85]}, "hydrogen_bonds": ["donated to O, 1.85 Å from the H", "donated to O, 2.21 Å from the H"], "height_over_the_clean_face's_outermost_heavy_atom_ang": 0.9, "doubt": "Its energy was slow to settle, as La₂O₃'s is without a hole too, and so is a little less sure.", "binding_energy_eV": {"r²SCAN": 403.28, "HSE06": 403.31, "PBEsol": 403.23}, "shifts": [{"from": "free aniline's N bonded to 2 H and C", "eV": {"r²SCAN": -2.0, "HSE06": -1.97, "PBEsol": -2.08}, "initial-state_part_in_r²SCAN_eV": -0.44, "final-state_part_in_r²SCAN_eV": -1.56}], "in_r²SCAN": {"bader_charge_without_and_with_the_hole_e": [-1.41, -1.34], "species'_gain_of_bader_electrons_with_the_hole": 0.16, "correction_for_the_hole's_images_already_included_eV": 3.24}}, {"line": "C 1s", "atom": "C2", "which_is": "C in aniline, bonded to N and 2 C", "atoms_like_it_with_itself": 1, "bond_lengths_ang": {"N": [1.38], "C": [1.4, 1.4]}, "height_over_the_clean_face's_outermost_heavy_atom_ang": 1.5, "doubt": "Its energy was slow to settle, as La₂O₃'s is without a hole too, and so is a little less sure.", "binding_energy_eV": {"r²SCAN": 290.32, "HSE06": 290.44, "PBEsol": 290.29}, "shifts": [{"from": "free aniline's C bonded to N and 2 C", "eV": {"r²SCAN": -1.02, "HSE06": -0.96, "PBEsol": -1.11}, "initial-state_part_in_r²SCAN_eV": 0.1, "final-state_part_in_r²SCAN_eV": -1.12}], "in_r²SCAN": {"bader_charge_without_and_with_the_hole_e": [0.4, -0.81], "species'_gain_of_bader_electrons_with_the_hole": 0.13, "correction_for_the_hole's_images_already_included_eV": 3.34}}, {"line": "C 1s", "atom": "C3", "which_is": "C in aniline, bonded to H and 2 C", "atoms_like_it_with_itself": 5, "bond_lengths_ang": {"H": [1.09], "C": [1.39, 1.4]}, "height_over_the_clean_face's_outermost_heavy_atom_ang": 2.1, "doubt": "Its energy was slow to settle, as La₂O₃'s is without a hole too, and so is a little less sure.", "binding_energy_eV": {"r²SCAN": 288.93, "HSE06": 289.02, "PBEsol": 288.95}, "shifts": [{"from": "free aniline's C bonded to H and 2 C (the one at 289.86 eV in r²SCAN, 1.39 and 1.40 Å from its heavy neighbours)", "eV": {"r²SCAN": -0.93, "HSE06": -0.89, "PBEsol": -1.01}, "initial-state_part_in_r²SCAN_eV": 0.18, "final-state_part_in_r²SCAN_eV": -1.11}], "in_r²SCAN": {"bader_charge_without_and_with_the_hole_e": [0.01, -1.25], "species'_gain_of_bader_electrons_with_the_hole": 0.12, "range_of_the_like_atoms'_initial-state_shifts_from_this_one_eV": [-0.15, 0.23], "correction_for_the_hole's_images_already_included_eV": 3.37}}, {"line": "O 1s", "atom": "O4", "which_is": "surface O bonded to H and 2 La", "atoms_like_it_with_itself": 1, "bond_lengths_ang": {"H": [0.96], "La": [2.53, 2.57]}, "hydrogen_bonds": ["accepted from N, 1.85 Å from the H"], "height_over_the_clean_face's_outermost_heavy_atom_ang": 0.1, "doubt": "Its energy was slow to settle, as La₂O₃'s is without a hole too, and so is a little less sure.", "binding_energy_eV": {"r²SCAN": 534.54, "HSE06": 534.51, "PBEsol": 534.57}, "shifts": [{"from": "the substrate's own line", "eV": {"r²SCAN": 2.46, "HSE06": 2.51, "PBEsol": 2.23}, "initial-state_part_in_r²SCAN_eV": 1.02, "final-state_part_in_r²SCAN_eV": 1.44}], "in_r²SCAN": {"bader_charge_without_and_with_the_hole_e": [-1.32, -0.82], "correction_for_the_hole's_images_already_included_eV": 3.07}}], "agreement_of_the_functionals": {"shifts_whose_sign_they_agree_on": 4, "shifts_whose_sign_they_disagree_on": 0, "their_mean_span": "0.16 eV, or 10% of the shifts' mean size"}, "clean_face's_top_atoms'_binding_energies_in_r²SCAN_eV": ["O bonded to H and 2 La, 0.0 Å deep: 534.17", "O bonded to H and 3 La, 0.3 Å deep: 534.66", "O bonded to 4 La, 2.4 Å deep: 532.16", "O bonded to 6 La, 3.3 Å deep: 531.82", "O bonded to 5 La, 3.2 Å deep: 531.90"], "structure": {"about": "In Å, with z along the outward normal. The atoms with lines are numbered, and the rest of the species and the slab's nearest atoms follow.", "cell_ang": [[11.786, 0.0, 0.0], [-5.893, 10.207, 0.0], [0.0, 0.0, 25.0]], "atoms": ["N1 0.00 0.00 0.00", "C2 1.10 -0.59 0.58", "C3 1.05 -1.89 1.10", "O4 0.03 2.72 -0.83", "C 2.19 -2.51 1.58", "C 3.42 -1.84 1.58", "C 3.47 -0.54 1.10", "C 2.33 0.09 0.60", "H -0.03 1.03 -0.09", "H -0.88 -0.50 0.06", "H 0.09 -2.40 1.14", "H 2.12 -3.51 1.98", "H 4.31 -2.32 1.97", "H 4.41 0.01 1.12", "H 2.40 1.09 0.20", "H -0.02 3.40 -0.15", "H -2.13 0.88 -0.92", "H 0.16 -2.45 -0.97", "O -2.41 -1.72 -0.97", "H 4.16 2.59 -0.21", "O 3.93 2.38 -1.12", "H 3.60 -2.29 -0.84", "La 1.96 3.31 -2.35", "H 5.94 -1.40 -0.32", "La -1.66 3.30 -2.67", "O -2.12 1.02 -1.87", "H -3.23 -1.93 -0.48", "H 6.16 1.11 -0.83", "La 0.00 -0.12 -2.85", "O 0.26 -2.32 -1.92", "H -0.06 -4.96 -0.27", "O 0.28 4.54 -3.39", "H -1.99 5.41 -0.29", "O 1.99 1.02 -2.97", "O -1.94 5.28 -1.24", "O 3.61 -2.18 -1.80", "La 4.06 0.07 -2.65", "O 2.01 5.55 -1.20", "O 6.53 -1.77 -0.98"]}, "run_times": ["the ground state of a slab in VASP, in PBEsol and then r²SCAN and then HSE06, with its answer to a field (122 atoms): 8,867 s on 16 vCPUs (Intel Xeon).", "a core hole of a slab in VASP, in PBEsol and then r²SCAN and then HSE06, 4 runs (122 atoms): 2,177 to 2,735 s each on 16 vCPUs (AMD EPYC)."]}